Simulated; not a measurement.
{"formula": "Cu2AsSeS2", "space_group": "Cmc2_1", "property": "lattice thermal conductivity", "of": {"temperature_K": 300}, "method": {"name": "harmonic phonons by finite displacements in r²SCAN", "program": "Our DFT code for the forces and phonopy 4.13 for the interpolation, with our own scripts for the force constants and sums", "known_error": "In our tests of r²SCAN, 11 of 136 crystals with a measured structure had an imaginary mode, and in 7 crystals whose lowest mode was at 20i to 73i cm⁻¹, VASP's lay within 9 cm⁻¹ of it."}, "notes": ["The electrons are smeared by 0.15 eV, which weakens any anomaly that comes from the Fermi surface.", "In a metal an imaginary mode can depend on the functional: in our test on a compound without moments, one of about 70i cm⁻¹ in r²SCAN was a real 75 in PBEsol.", "The k-points can move a metal's low modes far: in our tests a denser mesh raised one by half in one metal, and made a large imaginary one real in another.", "Wavevectors q are in the reciprocal axes of the conventional cell."], "values": {"conductivity_W_per_m_K": null}, "structure": {"cell": {"a": 10.994, "b": 7.298, "c": 6.098}, "sites": [["Cu", "8b", 0.1834, 0.1469, 0], ["As", "4a", 0, 0.2992, 0.4642], ["Se", "4a", 0, 0.2742, 0.8533], ["S", "8b", 0.1766, 0.1463, 0.3696]], "relaxed_in": "r²SCAN", "starting_structure": "a calculated one from the Alexandria database"}, "ground_state": {"method": "r²SCAN", "program": "our DFT code", "energy_above_hull_meV_per_atom": 78, "magnetic_order": "none"}, "notes_on_the_results": {"notes": ["No conductivity was calculated, since the Boltzmann equation needs every phonon to be real.", "There are imaginary modes at 1 of the 6 wavevectors that were calculated. The lowest calculated mode is 24i cm⁻¹ at the zone-boundary point q = (1, 0, 0). It has 41% of its kinetic energy on Cu, 22% on As, 21% on S and 17% on Se. So the crystal, as calculated, would probably distort at 0 K, unless zero-point motion prevents it. Heat can make such a structure stable, which harmonic phonons can't show."]}, "run_times": {"this_property": ["Our DFT code, r²SCAN single point (12 atoms, 256 k-points): 95 s on 4 vCPUs (Intel Xeon).", "Our DFT code, r²SCAN single point, 101 runs: from 17 s (12 atoms, 256 k-points) to 4.8 min (24 atoms, 288 k-points) on 16 vCPUs, summing to 2.0 h.", "phonopy, phonon spectrum and thermal properties from given force constants (12 atoms): 2 s on 4 vCPUs (AMD EPYC).", "phonopy, phonon density of states from given force constants (12 atoms): 2 s on 4 vCPUs (AMD EPYC).", "Together these used 32 vCPU-hours."]}}